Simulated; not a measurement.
{"formula": "VWMo2", "space_group": "P4/mmm", "property": "optical response and colour of a metal", "method": {"name": "r²SCAN", "program": "dft", "known_error": "In our tests on 21 metals, its reflectance near 633 nm missed the measured one by 4 percentage points in the median, but by 19 to 28 in copper, TiN and AuAl₂, and in an earlier test by 38 in VN."}, "notes": ["The spectrum is that of independent particles, without local fields or spin–orbit coupling. The free electrons' damping isn't calculated, but taken as 0.1 eV. The transitions between bands are smeared by 0.1 eV, and their lifetimes, which would smooth peaks and dips, are left out.", "A reflectance is a flat surface's at normal incidence, and the colour is that of its mirror reflection in daylight. They and ε are means over polarisations. The film is free-standing and has that mean ε, and the sunlight is AM1.5G. The sphere is far smaller than the wavelength, and a value for a range is a mean over photon energy.", "The lowest plasmon is taken as the first energy at which ε₁ rises through zero with an ε₂ under 2, or under 5 if that zero is sharp. The strongest peak of energy loss can lie far higher. Over 8 eV ε₁ often grazes zero, so the plasmon can be many eV wide, and another zero could have counted. Its energy hasn't been tested against measurement."], "values": {"unscreened_plasma_energy_of_free_electrons_eV": 7.2, "polarisation_of_plasmon_and_onset": "none, as they are those of the mean ε", "lowest_plasmon_eV": 10.91, "interband_onset_eV": null, "reflectance_percent": {"450 nm": 56, "550 nm": 57, "633 nm": 60, "650 nm": 61}, "permittivity_at_633_nm": {"ε1": -2.5, "ε2": 27}, "interband_ε2": {"0.5 eV": 25, "0.75 eV": 25, "1 eV": 35, "1.25 eV": 37, "1.5 eV": 32, "2 eV": 26, "3 eV": 20, "5 eV": 20}, "plasmonic_quality_−ε1/ε2_at_633_nm": 0.09, "colour_CIELAB": {"L*": 80, "a*": 1, "b*": 1, "C*": 2}, "sunlight_absorbed_by_an_opaque_piece_percent": 35, "daylight_through_a_10_nm_film_percent": 17, "width_of_hyperbolic_range_eV": 0.0, "absorption_of_a_small_sphere_in_water_um2_per_um3": {"400 to 700 nm": 11, "700 to 1350 nm": 4.0}, "mean_interband_ε2_from_800_to_2500_nm": 31}, "structure": {"cell": {"a": 4.401, "c": 3.119}, "sites": [["V", "1a", 0, 0, 0], ["W", "1c", 0.5, 0.5, 0], ["Mo", "2e", 0, 0.5, 0.5]], "relaxed_in": "r²SCAN", "starting_structure": "a calculated one from the Open Quantum Materials Database"}, "ground_state": {"method": "r²SCAN", "program": "dft", "energy_above_hull_meV_per_atom": 10, "magnetic_order": "none"}, "notes_on_the_results": {"notes": ["The mean ε₁ first rises through zero at 2.12 eV, but with an ε₂ of 25 that is too damped to count as a plasmon. The lowest zero that is sharp, or has little loss, is the plasmon at 10.91 eV.", "Up to 8 eV, the mean ε₂ of the transitions between bands has local peaks of 37 at 1.2 eV and 28 at 4.1 eV. It is already over 1 at 0.3 eV, the lowest energy that is looked at, so no onset is given. A clear window, in which it stays under 1 just above the plasmon, is looked for only where the plasmon lies under 5 eV.", "The absorption of a small sphere of it in water has no strong, clear peak between 0.5 and 5 eV, but rises to 22 μm² per μm³ by 5 eV. The sphere's plasmon needs ε₁ near −3.5 and a small ε₂.", "From 2.66 eV to 2.87 eV, ε₁ is negative for one polarisation and positive for another, and that is the widest of several such stretches. But to count as hyperbolic it has to be larger in size than ε₂ in both, and no such range is 0.05 eV wide. Within that stretch it comes nearest at 2.76 eV, where ε is −0.27 + 23i across c and 0.45 + 23i along c.", "The remaining notes are on the crystal's structure and ground state.", "The crystal lies 10 meV per atom above another structure of this formula, one from OQMD in space group Fm-3m."]}, "run_times": {"this_property": ["r²SCAN single point with independent-particle optics (4 atoms, 980 k-points, 490-point k-mesh for the optics, 69 bands, k·p interpolation between the k-points): 58 s on 4 vCPUs (Intel Xeon)."]}}